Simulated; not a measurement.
{"series": "Hf(CH3)2Cp2* (Cp is cyclopentadienyl, C5H5), on the clean faces of conductors", "what_changes": "the face", "about": "These values are gathered from the members' own records, and the series may have further members that aren't given here. A pair of members is compared in the methods that have both. The methods disagree on it if two put it in opposite orders, each by more than any stated margin, and it's otherwise too close to tell if one is within that margin. Signs are counted likewise. A percentage is null where the mean size is within the margin. Agreement between methods doesn't show that they're right.", "quantities": [{"quantity": "the energy of Hf(CH3)2Cp2(g) → Hf(CH3)2Cp2*, in eV", "methods_and_checks": ["Plane-wave PAW DFT. rev-vdW-DF2 made the structures and vibrations, from starts that learned potentials proposed, and r²SCAN+rVV10, optB88-vdW and RPBE are single points on those structures. optB88-vdW is close kin to rev-vdW-DF2, so their agreement shows little, and RPBE has no dispersion, so it binds large fragments too weakly. A star marks what is adsorbed. Each fragment is alone in its cell on a clean face, where a film that grows is crowded and rough. Energies are electronic, with no zero-point energy unless they say so. Against 9 binding energies of H, O and small molecules on Ru, Rh and Ir, derived from measurements, the mean absolute error was 0.33 eV (29% of the mean size) in rev-vdW-DF2, 0.49 (43%) in r²SCAN+rVV10, 0.33 (29%) in optB88-vdW and 0.29 (25%) in RPBE. In rev-vdW-DF2, all of them were too strong. RPBE's error is mostly that of NH₃ and two alkanes, which it binds too weakly or not at all. In rev-vdW-DF2, 7 differences between them of over 0.2 eV (0.61 on average) were 25% off, and 100% had the right sign. So rev-vdW-DF2 missed our pass mark (0.2 eV and 25%, with differences under 50% off and 85% right in sign). Trends between faces are barely tested. No measured case had a halogen, a precursor or a large ligand, or was on Mo or a compound. In all 26 whole reactions that were checked against tabulated enthalpies (of metal halides, carbonyls and RuO₄), all four methods put the way from the gaseous precursor to the film too far uphill, by a mean 1.6 to 1.9 eV a molecule (47% to 57% of the mean size). Their spread doesn't show this error, and how it's shared among the steps is unknown."], "members": [{"member": "HfN(100)", "rev-vdW-DF2": -1.07, "r²SCAN+rVV10": -1.33, "optB88-vdW": -1.24, "RPBE": 0.2}, {"member": "HfSi(210)", "rev-vdW-DF2": -1.28, "r²SCAN+rVV10": -1.4, "optB88-vdW": -1.37, "RPBE": 0.04}], "agreement": {"margin": 0.05, "all methods but RPBE": {"on_each_member's_sign": {"agree": 2, "disagree": 0}, "on_each_pair's_order": {"agree": 1, "disagree": 0}}, "all methods": {"on_each_member's_sign": {"agree": 0, "disagree": 1, "too_close_to_tell": 1}, "on_each_pair's_order": {"agree": 1, "disagree": 0}}, "r²SCAN+rVV10 against rev-vdW-DF2": {"on_each_member's_sign": {"agree": 2, "disagree": 0}, "on_each_pair's_order": {"agree": 1, "disagree": 0}, "mean_difference": -0.19, "mean_absolute_difference_as_percent_of_the_mean_size": 16.2, "mean_absolute_difference_in_changes_between_members_as_percent_of_their_mean_size": 66.7}, "optB88-vdW against rev-vdW-DF2": {"on_each_member's_sign": {"agree": 2, "disagree": 0}, "on_each_pair's_order": {"agree": 1, "disagree": 0}, "mean_difference": -0.13, "mean_absolute_difference_as_percent_of_the_mean_size": 11.1, "mean_absolute_difference_in_changes_between_members_as_percent_of_their_mean_size": 38.1}, "RPBE against rev-vdW-DF2": {"on_each_member's_sign": {"agree": 0, "disagree": 1, "too_close_to_tell": 1}, "on_each_pair's_order": {"agree": 1, "disagree": 0}, "mean_difference": 1.29, "mean_absolute_difference_as_percent_of_the_mean_size": 110.2, "mean_absolute_difference_in_changes_between_members_as_percent_of_their_mean_size": 23.8}}}]}